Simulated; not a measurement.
{"series": "Core levels after adsorption of compounds of Mo on hydroxylated α-Al₂O₃(0001), with 15.3 bridging OH per nm²", "what_changes": "the ligands", "about": "These values are gathered from the members' own records, and the series may have further members that aren't given here. A pair of members is compared in the methods that have both. The methods disagree on it if two put it in opposite orders, each by more than any stated margin, and it's otherwise too close to tell if one is within that margin. Signs are counted likewise. A percentage is null where the mean size is within the margin. Agreement between methods doesn't show that they're right.", "quantities": [{"quantity": "shift from the substrate's own line, of a surface atom that the species has changed, in eV", "methods_and_checks": ["Plane-wave PAW DFT in VASP 6.6.1, as the difference of total energies with and without a core hole, corrected on a surface for the hole's periodic images. Each functional takes the same structure, which r²SCAN+rVV10 in our DFT code relaxed, mostly from a learned potential's proposal. Each element's binding energies are tied to one measured line, so the functionals' agreement on their size shows little, and it's their changes between members that test them. The runs have a frozen core, and on our test molecules r²SCAN's 2p shifts of Al, Si, P and S were on average 6 to 7% larger than all-electron PySCF's, by up to 0.6 eV, and some metals' were off by as large a share or more. A small shift whose initial- and final-state parts nearly cancel can be off by a larger one. A member with unlike atoms of an element gives the sort that its note names. Unless the quantity names an element, that atom can be of another element from one member to the next, as the one that binds comes first. Outside metals each face has its own zero, its vacuum level, so a change of binding energy between faces includes that of their potentials, and spectra wouldn't show it as it stands. Members can differ in their site and coverage, and their own records have the known errors."], "members": [{"member": "MoOCl4", "note": "1s of surface O bonded to H and Al, and to Mo of the species; its own record has a doubt; its sort is unchecked against measurements. Its energy was slow to settle, probably as electrons drifted into a level that the hole pulls down, so every functional's value may include some or all of that transfer. Its values, but for PBEsol's, are from a second start, which stops sooner, with less transfer of electrons, and where a transfer is real the first may be the better.", "HSE06": 1.82, "PBEsol": 1.58}, {"member": "MoF6", "note": "1s of surface O bonded to H and Al, and to Mo of the species; its own record has a doubt; its sort is unchecked against measurements. Its energy was slow to settle, probably as electrons drifted into a level that the hole pulls down, so every functional's value may include some or all of that transfer. Its values, but for PBEsol's, are from a second start, which stops sooner, with less transfer of electrons, and where a transfer is real the first may be the better.", "HSE06": 2.24, "PBEsol": 1.95}]}]}